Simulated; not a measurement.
{"formula": "MnFe3", "space_group": "I4/mmm", "property": "electric field gradients and quadrupole couplings", "method": {"name": "r²SCAN", "program": "dft", "known_error": "In our tests on 74 crystals, none a known magnet or with a U, 83 quadrupole couplings lay typically 10% from the measured ones, but small ones can be far off, and in four salts with nearly degenerate d orbitals Fe's Mössbauer splittings were mostly 1.6 to 3 times too large."}, "notes": ["The gradients are for atoms at rest. Vzz is the tensor's principal value of largest size. A coupling is the size of eQVzz/h, for the isotope's tabulated quadrupole moment Q (Stone, IAEA, INDC(NDS)-0833, 2021). A site's number counts its element's sites in the structure's order.", "The remaining notes are on the crystal's structure and ground state.", "r²SCAN puts the magnetic metals Cr, Fe and Co too low in energy beside many of their compounds, so one that has been made can seem unstable, most of all where that element is among its competing phases.", "r²SCAN can give a metal moments that are too large, or that the real one lacks, and can choose the wrong order."], "caution": "Some of these results are doubtful; see the notes after them.", "values": {"sites": {"Mn": {"Vzz_1e21_V_per_m2": 0.34, "asymmetry": 0.0, "Vzz_axis": "along c", "isotope": "55Mn", "quadrupole_coupling_size_MHz": 2.69, "highest_NQR_line_MHz": 0.806}, "Fe1": {"Vzz_1e21_V_per_m2": -2.98, "asymmetry": 0.0}, "Fe2": {"Vzz_1e21_V_per_m2": 2.36, "asymmetry": 0.78}}}, "structure": {"cell": {"a": 3.817, "c": 6.741}, "sites": [["Mn", "2a", 0, 0, 0], ["Fe", "2b", 0, 0, 0.5], ["Fe", "4d", 0, 0.5, 0.25]], "relaxed_in": "r²SCAN", "starting_structure": "a calculated one from the Alexandria database"}, "ground_state": {"method": "r²SCAN", "program": "dft", "energy_above_hull_meV_per_atom": 106, "magnetic_order": "ferrimagnetic"}, "notes_on_the_results": {"notes": ["By Löwdin's projections, Mn's d orbitals hold 5.53 electrons, and dxy + dx²−y² − (dxz + dyz)/2 − dz² is −0.04, with z along the axis of Vzz. These counts move charge from anions to cations, so they compare only between sites with like neighbours, and to about 0.03 electron. A positive imbalance makes Vzz more positive, but uneven p orbitals, which aren't counted, often outweigh it.", "At Fe1 and Fe2, a coarser mesh of k-points may change the gradient by up to a quarter, or by 0.04 × 10²¹ V/m² where it is small.", "The gradients are those of the magnetic state, whose order, uneven filling of the orbitals or slight distortion can give a site a gradient or an asymmetry that the structure's symmetry forbids. Where it makes a site's atoms differ, the largest is given. Vzz runs from −0.05 to +0.34 at Mn and from −2.98 to +0.14 at Fe1. An NQR line leaves out the hyperfine field of that order, which would split it.", "The remaining notes are on the crystal's structure and ground state.", "The crystal's relaxation moved far from the starting structure.", "The crystal's relaxation began in space group Pmmn with 8 atoms in the primitive cell, and ended within 0.03 Å of the higher symmetry of space group I4/mmm.", "In its magnetic order, a distortion shifts atoms by up to 0.03 Å, which is averaged out in the structure that is given."]}, "run_times": {"this_property": ["r²SCAN single point with electric field gradients, 2 runs (8 atoms, spin-polarised): 45 s (1,960 k-points) and 85 s (3,872 k-points) on 16 vCPUs (AMD EPYC).", "r²SCAN single point (8 atoms, 810 k-points, spin-polarised): 93 s on 4 vCPUs (AMD EPYC).", "Together these used 41 vCPU-minutes."]}}